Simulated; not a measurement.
{"formula": "Ni3Zn22", "space_group": "C2/m", "property": "Bader charges", "method": {"name": "r²SCAN, with Bader's analysis of the density", "program": "our DFT code", "known_error": "In our tests on over 100 crystals, our DFT code's and VASP's mean charges of an element differed by 0.01 e in the median, and by about 0.3 e at most, in perchlorates, where our DFT code's match a calculation with all the electrons."}, "notes": ["Sites are numbered by element in the order of the structure's list, and are given only where an element's atoms differ by 0.05 e or more.", "A Bader charge is not an oxidation state: in a salt it's usually smaller, and in an alloy it also counts how the atoms share the space.", "Our own script averages the atoms' charges, and gives any maximum of the density on a bond between two like atoms of a non-metal or metalloid to those atoms.", "Electrons between the atoms, as in an electride, count as an atom's unless the density has a maximum there."], "values": {"mean_charges_e": {"Ni": -0.45, "Zn": 0.06}, "charges_of_unlike_sites_e": {"Zn1": 0.0, "Zn2": 0.01, "Zn3": 0.05, "Zn4": -0.08, "Zn5": 0.08, "Zn6": 0.12, "Zn7": 0.02, "Zn8": 0.16}, "mean_basin_volumes_Å3": {"Ni": 12.8, "Zn": 13.7}}, "structure": {"cell": {"a": 13.15, "b": 7.368, "c": 7.507, "beta": 110.83}, "sites": [["Ni", "2a", 0, 0, 0], ["Ni", "4i", 0.3427, 0, 0.5543], ["Zn", "4h", 0, 0.3238, 0.5], ["Zn", "4i", 0.0218, 0, 0.6751], ["Zn", "4i", 0.17, 0, 0.2835], ["Zn", "4i", 0.3141, 0, 0.8767], ["Zn", "4i", 0.352, 0, 0.2268], ["Zn", "8j", 0.0433, 0.3012, 0.189], ["Zn", "8j", 0.1568, 0.1805, 0.9615], ["Zn", "8j", 0.1913, 0.19, 0.5978]], "relaxed_in": "r²SCAN", "starting_structure": "a calculated one from the Materials Project"}, "ground_state": {"method": "r²SCAN", "program": "our DFT code", "energy_above_hull_meV_per_atom": 0, "magnetic_order": "none"}, "run_times": {"this_property": ["Our DFT code, r²SCAN single point with Bader charges (25 atoms, 280 k-points): 1.9 min on 16 vCPUs (Intel Xeon)."]}}